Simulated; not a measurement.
{"formula": "CrMn2B6", "space_group": "Immm", "property": "electric field gradients and quadrupole couplings", "method": {"name": "r²SCAN", "program": "dft", "known_error": "In our tests on 74 crystals, 83 quadrupole couplings of various elements lay typically 10% from the measured ones, and within 25% four times in five, though small ones can be far off."}, "notes": ["The gradients are for atoms at rest. Vzz is the tensor's principal value of largest size. A coupling is the size of eQVzz/h, for the isotope's tabulated quadrupole moment Q (Stone, IAEA, INDC(NDS)-0833, 2021). A site's number counts its element's sites in the structure's order.", "The remaining notes are on the crystal's structure and ground state.", "r²SCAN puts the magnetic metals Cr, Fe and Co too low in energy beside many of their compounds, so one that has been made can seem unstable, most of all where that element is among its competing phases."], "caution": "Some of these results are doubtful; see the notes after them.", "values": {"sites": {"Cr": {"Vzz_1e21_V_per_m2": 1.53, "asymmetry": 0.32, "isotope": "53Cr", "quadrupole_coupling_size_MHz": 5.54, "highest_NQR_line_MHz": 2.82}, "Mn": {"Vzz_1e21_V_per_m2": 6.98, "asymmetry": 0.94, "isotope": "55Mn", "quadrupole_coupling_size_MHz": 55.7, "highest_NQR_line_MHz": 14.9}, "B1": {"Vzz_1e21_V_per_m2": -0.43, "asymmetry": 0.86, "Vzz_axis": "along a", "isotope": "11B", "quadrupole_coupling_size_MHz": 0.426, "highest_NQR_line_MHz": 0.238}, "B2": {"Vzz_1e21_V_per_m2": -1.13, "asymmetry": 0.3, "Vzz_axis": "at 34° to its shortest bond (to B)", "isotope": "11B", "quadrupole_coupling_size_MHz": 1.11, "highest_NQR_line_MHz": 0.562}}}, "structure": {"cell": {"a": 2.766, "b": 4.92, "c": 9.7}, "sites": [["Cr", "2a", 0, 0, 0], ["Mn", "4j", 0.5, 0, 0.369], ["B", "4h", 0, 0.1792, 0.5], ["B", "8l", 0, 0.3195, 0.3222]], "relaxed_in": "r²SCAN", "starting_structure": "a calculated one from the Alexandria database"}, "ground_state": {"method": "r²SCAN", "program": "dft", "energy_above_hull_meV_per_atom": 131, "magnetic_order": "none"}, "notes_on_the_results": {"notes": ["By Löwdin's projections, B1's p orbital along the axis of Vzz holds 0.93 electrons, and the two across it 0.84 each on average; B2's p orbital along the axis of Vzz holds 0.91 electrons, and the two across it 0.78 each on average. These counts move charge from anions to cations, so they compare only between sites with like neighbours, and to about 0.03 electron. In our tests an imbalance of under 0.2 electron followed the gradient poorly.", "At Cr and Mn, a coarser mesh of k-points may change the gradient by up to a quarter, or by 0.04 × 10²¹ V/m² where it is small.", "Where the asymmetry is near 1, Vzz's sign and axis say little."]}, "run_times": {"this_property": ["r²SCAN single point with electric field gradients, 2 runs (9 atoms): 11 s (3,000 k-points) and 15 s (6,000 k-points) on 16 vCPUs.", "r²SCAN single point (9 atoms, 1,296 k-points): 23 s on 4 vCPUs (Intel Xeon).", "Together these used 8.5 vCPU-minutes."]}}